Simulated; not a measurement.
{"material": "Cr(110) on SrF₂(111) (fluorite structure)", "family": "metal films on oxides and halides", "design": {"metal": "Cr(110)", "substrate": "SrF2(111)"}, "interface": "Cr(110) on SrF₂(111) (fluorite structure)", "metal_structure": "bcc", "model": "A clean film on a clean face, at 0 K. It is strained to a common cell with at least six of its atoms to a layer, and never to a smaller one or a multiple of that, even where the two lattices match, so it usually meets the face at many different sites. The work of adhesion is the work to part them, or twice the metal's surface energy if that is less. The contact angle follows from it by the Young–Dupré equation.", "method": "r²SCAN+rVV10 with PAW at 450 eV, in our DFT code. The learned potential PET-MAD searched for the face's reconstruction and the film's placing, and DFT relaxed the lowest that it found, with the ceramic's lower half held and the film's outer layers rigid. There is no dipole correction. Each material's crystal and surface energy, and an insulator's band edges, were calculated once beforehand, and aren't among this design's timed runs.", "check_against_measurements": {"summary": "The work of adhesion was compared with published wetting, mostly read at second hand (Harding 1970, Ogino 1973, Li 1992, Gladkikh 2015, and others). Nearly all is of liquid drops, whose works were divided by 0.78, the median ratio of the liquids' measured tensions to the calculated surface energies. On 46 pairs, changes were 0.73 J/m² off, against 0.84 for predicting none, but changes of substrate alone were no better than predicting none, and Fe, Co and Ni on silica came out about 1 J/m² too low. So the least change is supported only for a change of metal. A single contact angle, fitted to all pairs, does better, at 0.60. Pairs that reacted in the laboratory were left out, though some are allowed here, such as Ti on MgO. The angle was not scored, and the height and the barrier are unchecked. Three pairs that were found later, on Y₂O₃ and BaTiO₃, were missed by 0.4 to 0.6 J/m², and leave those figures nearly as they are. Only 16 of the listed crystals were compared, so the rest are unchecked, as are films of Sb, Bi and compounds.", "properties": {"work of adhesion": {"bar": "missed, with an error in a change of 0.73 J/m² where at most 0.45 was allowed, and 73% of signs right where 80% were needed", "least_change_taken_as_resolved": "0.8 J/m²"}}, "failed": {"a work of adhesion's change between two substrates": "an error in a change of 0.68 J/m², against a bar of 0.45 and 0.60 for predicting no change"}}, "warnings": ["This method makes chromium far too magnetic, with 2.4 to 2.8 μB inside test films and a lattice constant of 2.945 Å in our DFT code, and 2.7 μB and 2.950 Å for the crystal in VASP, against a measured 0.62 μB and 2.884 Å (as quoted by Harris-Lee et al. 2021, arXiv:2103.02532). Held nonmagnetic, in cells of other strains, its surface energy was a quarter higher, and its work to part about 0.1 J/m² higher on three oxides and 1.0 higher on one nitride. So its values needn't be real chromium's.", "The pair was screened for reactions by a potential with no spin, which can miss this metal's."], "work_of_adhesion_J_per_m2": 0.63, "work_to_part_J_per_m2": 0.63, "work_to_part_before_sides_relax_J_per_m2": 0.98, "work_to_part_by_PET_MAD_J_per_m2": 0.65, "given_back_as_sides_relax_J_per_m2": {"film": 0.09, "ceramic": 0.26}, "contact_angle_degrees": 143, "metal_surface_energy_J_per_m2": 3.13, "ceramic_surface_energy_mean_of_both_faces_J_per_m2": 0.53, "first_layer_above_highest_ceramic_atom_angstrom": 1.69, "first_layer_to_nearest_ceramic_atom": {"Cr–F": {"least_angstrom": 2.11, "mean_angstrom": 2.57, "film_atoms": 18, "film_atoms_near_the_least": 10, "near_means_within_angstrom": 0.35}, "Cr–Sr": {"least_angstrom": 3.27, "mean_angstrom": 3.46, "film_atoms": 18, "film_atoms_near_the_least": 16, "near_means_within_angstrom": 0.35}}, "in_the_top_angstrom_of_a_cell_of_the_bare_face": "1 F and 1 Sr", "area_angstrom2": 115.1, "film_principal_strains": [0.0652, -0.0215], "angle_as_laid_between_film_shortest_in_plane_bond_and_face_shortest_repeat_degrees": 0.0, "k_mesh": [4, 2, 1], "electron_barrier_with_HSE06_edges_eV": 2.33, "ceramic_HSE06_gap_on_its_mesh_eV": 9.11, "barrier_range_over_the_middle_atoms_eV": 0.21, "barrier_definition": "The bulk's HSE06 conduction edge, lined up on the electrostatic potential at the slab's middle atoms, less the slab's r²SCAN+rVV10 Fermi level. The range is the span of those atoms' line-ups. That span is between single sites of a thin, relaxed slab, and isn't the mean's error. In 173 test designs the innermost atoms alone moved the mean by at most about 0.25 eV.", "bulk_HSE06_and_r2SCAN_edges_seconds_on_16_CPUs": 8, "structure_relaxed_by_PET_MAD": {"cell_angstrom": [[6.113, 3.529, 0.0], [-8.151, 14.117, 0.0], [0.0, 0.0, 27.446]], "elements": ["F", "F", "F", "F", "F", "F", "F", "F", "Sr", "Sr", "Sr", "Sr", "Sr", "Sr", "Sr", "Sr", "F", "F", "F", "F", "F", "F", "F", "F", "F", "F", "F", "F", "F", "F", "F", "F", "Sr", "Sr", "Sr", "Sr", "Sr", "Sr", "Sr", "Sr", "F", "F", "F", "F", "F", "F", "F", "F", "F", "F", "F", "F", "F", "F", "F", "F", "Sr", "Sr", "Sr", "Sr", "Sr", "Sr", "Sr", "Sr", "F", "F", "F", "F", "F", "F", "F", "F", "Cr", "Cr", "Cr", "Cr", "Cr", "Cr", "Cr", "Cr", "Cr", "Cr", "Cr", "Cr", "Cr", "Cr", "Cr", "Cr", "Cr", "Cr", "Cr", "Cr", "Cr", "Cr", "Cr", "Cr", "Cr", "Cr", "Cr", "Cr", "Cr", "Cr", "Cr", "Cr", "Cr", "Cr", "Cr", "Cr", "Cr", "Cr", "Cr", "Cr", "Cr", "Cr", "Cr", "Cr", "Cr", "Cr", "Cr", "Cr", "Cr", "Cr", "Cr", "Cr", "Cr", "Cr", "Cr", "Cr", "Cr", "Cr", "Cr", "Cr", "Cr", "Cr", "Cr", "Cr", "Cr", "Cr", "Cr", "Cr", "Cr", "Cr", "Cr", "Cr"], "positions_angstrom": [[-2.031, 12.94, 5.5], [-6.106, 12.94, 5.5], [0.007, 9.411, 5.5], [-4.069, 9.411, 5.5], [2.044, 5.882, 5.5], [-2.031, 5.882, 5.5], [-4.069, 16.469, 5.5], [0.007, 2.352, 5.5], [-4.071, 11.764, 6.324], [-2.033, 15.294, 6.324], [-2.033, 8.235, 6.324], [0.004, 11.764, 6.324], [0.004, 4.706, 6.324], [2.042, 8.235, 6.324], [-6.109, 15.294, 6.324], [4.08, 4.706, 6.324], [-6.108, 10.589, 7.172], [-4.07, 14.118, 7.172], [-4.07, 7.059, 7.172], [-2.032, 10.589, 7.172], [-2.032, 3.53, 7.172], [0.005, 7.059, 7.172], [-8.145, 14.118, 7.172], [2.043, 3.53, 7.172], [-4.074, 11.764, 8.812], [-2.036, 15.293, 8.812], [-2.036, 8.234, 8.812], [0.002, 11.764, 8.812], [0.002, 4.705, 8.812], [2.039, 8.234, 8.812], [-6.111, 15.293, 8.812], [4.077, 4.705, 8.812], [-6.113, 10.588, 9.662], [-4.075, 14.117, 9.662], [-4.075, 7.059, 9.662], [-2.038, 10.588, 9.662], [-2.038, 3.529, 9.662], [0.0, 7.059, 9.662], [0.0, 0.0, 9.662], [2.038, 3.529, 9.662], [-1.995, 12.942, 10.592], [-6.115, 12.921, 10.532], [-0.038, 9.417, 10.57], [-4.067, 9.403, 10.574], [2.08, 5.884, 10.592], [-2.039, 5.862, 10.532], [-4.114, 16.475, 10.57], [0.008, 2.345, 10.574], [0.089, 14.1, 12.324], [-4.054, 14.084, 12.197], [2.015, 10.539, 12.188], [-2.118, 10.618, 12.334], [4.164, 7.041, 12.324], [0.021, 7.025, 12.197], [-2.06, 17.598, 12.188], [1.958, 3.56, 12.334], [-1.984, 12.975, 13.07], [-6.146, 12.936, 12.981], [-0.043, 9.366, 13.036], [-4.059, 9.269, 13.059], [2.091, 5.916, 13.07], [-2.071, 5.877, 12.981], [-4.118, 16.424, 13.036], [0.016, 2.21, 13.059], [-4.171, 12.579, 14.459], [-2.048, 15.37, 13.878], [-2.069, 8.075, 13.944], [0.122, 11.6, 13.977], [-0.096, 5.521, 14.459], [2.027, 8.312, 13.878], [-6.144, 15.134, 13.944], [4.197, 4.541, 13.977], [-5.79, 17.624, 16.233], [-4.669, 20.332, 16.211], [-8.444, 22.324, 16.274], [-3.494, 23.027, 16.167], [-7.185, 25.125, 16.062], [-11.065, 26.86, 16.17], [-6.07, 27.731, 16.3], [-9.831, 29.65, 15.962], [-0.8, 18.449, 16.028], [-4.368, 15.265, 16.274], [-3.109, 18.066, 16.062], [-6.99, 19.801, 16.17], [-1.995, 20.673, 16.3], [-5.755, 22.591, 15.962], [-9.866, 24.683, 16.233], [-4.876, 25.508, 16.028], [-8.744, 27.391, 16.211], [-7.57, 30.085, 16.167], [-3.722, 16.602, 17.896], [-2.631, 19.305, 17.95], [-6.486, 21.323, 17.938], [-1.507, 22.12, 18.003], [-5.354, 24.053, 17.919], [-9.193, 25.988, 17.985], [-4.223, 26.77, 17.967], [-8.095, 28.773, 17.962], [-6.97, 31.506, 17.942], [-0.148, 19.712, 17.967], [-5.118, 18.93, 17.985], [-2.894, 24.447, 17.942], [-4.02, 21.715, 17.962], [-7.798, 23.66, 17.896], [-5.582, 29.179, 18.003], [-6.707, 26.364, 17.95], [-10.562, 28.382, 17.938], [-1.279, 16.994, 17.919], [-5.695, 17.575, 19.864], [-4.563, 20.32, 19.864], [-8.412, 22.28, 19.864], [-3.431, 23.065, 19.864], [-7.28, 25.026, 19.864], [-11.129, 26.986, 19.864], [-6.148, 27.77, 19.864], [-9.997, 29.731, 19.864], [-0.714, 18.359, 19.864], [-4.337, 15.222, 19.864], [-3.205, 17.967, 19.864], [-7.054, 19.928, 19.864], [-2.073, 20.712, 19.864], [-5.922, 22.673, 19.864], [-9.771, 24.633, 19.864], [-4.79, 25.418, 19.864], [-8.639, 27.378, 19.864], [-7.507, 30.123, 19.864], [-3.771, 16.594, 21.946], [-2.639, 19.339, 21.946], [-6.488, 21.3, 21.946], [-1.507, 22.084, 21.946], [-5.356, 24.045, 21.946], [-9.205, 26.006, 21.946], [-4.224, 26.79, 21.946], [-8.073, 28.751, 21.946], [-6.941, 31.496, 21.946], [-0.148, 19.732, 21.946], [-5.129, 18.947, 21.946], [-2.865, 24.437, 21.946], [-3.997, 21.692, 21.946], [-7.846, 23.653, 21.946], [-5.582, 29.143, 21.946], [-6.714, 26.398, 21.946], [-10.563, 28.359, 21.946], [-1.28, 16.986, 21.946]]}, "structure_relaxed_by_DFT": {"cell_angstrom": [[6.113, 3.529, 0.0], [-8.151, 14.117, 0.0], [0.0, 0.0, 27.446]], "elements": ["F", "F", "F", "F", "F", "F", "F", "F", "Sr", "Sr", "Sr", "Sr", "Sr", "Sr", "Sr", "Sr", "F", "F", "F", "F", "F", "F", "F", "F", "F", "F", "F", "F", "F", "F", "F", "F", "Sr", "Sr", "Sr", "Sr", "Sr", "Sr", "Sr", "Sr", "F", "F", "F", "F", "F", "F", "F", "F", "F", "F", "F", "F", "F", "F", "F", "F", "Sr", "Sr", "Sr", "Sr", "Sr", "Sr", "Sr", "Sr", "F", "F", "F", "F", "F", "F", "F", "F", "Cr", "Cr", "Cr", "Cr", "Cr", "Cr", "Cr", "Cr", "Cr", "Cr", "Cr", "Cr", "Cr", "Cr", "Cr", "Cr", "Cr", "Cr", "Cr", "Cr", "Cr", "Cr", "Cr", "Cr", "Cr", "Cr", "Cr", "Cr", "Cr", "Cr", "Cr", "Cr", "Cr", "Cr", "Cr", "Cr", "Cr", "Cr", "Cr", "Cr", "Cr", "Cr", "Cr", "Cr", "Cr", "Cr", "Cr", "Cr", "Cr", "Cr", "Cr", "Cr", "Cr", "Cr", "Cr", "Cr", "Cr", "Cr", "Cr", "Cr", "Cr", "Cr", "Cr", "Cr", "Cr", "Cr", "Cr", "Cr", "Cr", "Cr", "Cr", "Cr"], "positions_angstrom": [[-2.031, 12.94, 5.5], [-6.106, 12.94, 5.5], [0.007, 9.411, 5.5], [-4.069, 9.411, 5.5], [2.044, 5.882, 5.5], [-2.031, 5.882, 5.5], [-4.069, 16.469, 5.5], [0.007, 2.352, 5.5], [-4.071, 11.764, 6.324], [-2.033, 15.294, 6.324], [-2.033, 8.235, 6.324], [0.004, 11.764, 6.324], [0.004, 4.706, 6.324], [2.042, 8.235, 6.324], [-6.109, 15.294, 6.324], [4.08, 4.706, 6.324], [-6.108, 10.589, 7.172], [-4.07, 14.118, 7.172], [-4.07, 7.059, 7.172], [-2.032, 10.589, 7.172], [-2.032, 3.53, 7.172], [0.005, 7.059, 7.172], [-8.145, 14.118, 7.172], [2.043, 3.53, 7.172], [-4.074, 11.764, 8.812], [-2.036, 15.293, 8.812], [-2.036, 8.234, 8.812], [0.002, 11.764, 8.812], [0.002, 4.705, 8.812], [2.039, 8.234, 8.812], [-6.111, 15.293, 8.812], [4.077, 4.705, 8.812], [-6.113, 10.588, 9.662], [-4.075, 14.117, 9.662], [-4.075, 7.059, 9.662], [-2.038, 10.588, 9.662], [-2.038, 3.529, 9.662], [0.0, 7.059, 9.662], [0.0, 0.0, 9.662], [2.038, 3.529, 9.662], [-2.004, 12.944, 10.539], [-6.119, 12.93, 10.486], [-0.027, 9.416, 10.519], [-4.065, 9.403, 10.516], [2.072, 5.885, 10.539], [-2.044, 5.871, 10.486], [-4.102, 16.475, 10.519], [0.01, 2.344, 10.516], [0.1, 14.118, 12.2], [-4.06, 14.082, 12.112], [2.027, 10.565, 12.123], [-2.114, 10.621, 12.207], [4.175, 7.059, 12.2], [0.016, 7.023, 12.112], [-2.048, 17.623, 12.123], [1.961, 3.563, 12.207], [-1.971, 12.962, 13.036], [-6.14, 12.937, 12.94], [-0.044, 9.374, 12.991], [-4.054, 9.314, 13.023], [2.104, 5.903, 13.036], [-2.065, 5.878, 12.94], [-4.12, 16.433, 12.991], [0.021, 2.255, 13.023], [-4.151, 12.701, 14.414], [-2.052, 15.336, 13.738], [-2.052, 8.1, 13.857], [0.1, 11.661, 13.854], [-0.075, 5.642, 14.414], [2.023, 8.277, 13.737], [-6.128, 15.159, 13.857], [4.175, 4.602, 13.854], [-5.731, 17.586, 16.19], [-4.567, 20.334, 16.161], [-8.415, 22.331, 16.237], [-3.438, 23.087, 16.139], [-7.297, 25.075, 15.978], [-11.106, 26.925, 16.151], [-6.155, 27.787, 16.235], [-9.994, 29.699, 15.87], [-0.735, 18.446, 15.95], [-4.339, 15.273, 16.237], [-3.222, 18.017, 15.978], [-7.03, 19.866, 16.151], [-2.08, 20.728, 16.235], [-5.919, 22.64, 15.87], [-9.806, 24.645, 16.19], [-4.811, 25.505, 15.95], [-8.642, 27.392, 16.161], [-7.513, 30.146, 16.139], [-3.76, 16.611, 18.18], [-2.64, 19.324, 18.179], [-6.495, 21.311, 18.171], [-1.526, 22.107, 18.232], [-5.378, 24.058, 18.109], [-9.215, 26.025, 18.202], [-4.241, 26.795, 18.209], [-8.114, 28.783, 18.187], [-6.968, 31.507, 18.203], [-0.165, 19.737, 18.209], [-5.14, 18.966, 18.202], [-2.893, 24.448, 18.203], [-4.038, 21.724, 18.187], [-7.835, 23.67, 18.18], [-5.601, 29.166, 18.232], [-6.715, 26.382, 18.179], [-10.57, 28.37, 18.171], [-1.303, 17.0, 18.109], [-5.711, 17.588, 20.264], [-4.579, 20.333, 20.264], [-8.428, 22.294, 20.264], [-3.447, 23.078, 20.264], [-7.296, 25.039, 20.264], [-11.145, 27.0, 20.264], [-6.164, 27.784, 20.264], [-10.013, 29.745, 20.264], [-0.73, 18.372, 20.264], [-4.352, 15.235, 20.264], [-3.22, 17.98, 20.264], [-7.069, 19.941, 20.264], [-2.088, 20.725, 20.264], [-5.937, 22.686, 20.264], [-9.786, 24.647, 20.264], [-4.805, 25.431, 20.264], [-8.654, 27.392, 20.264], [-7.522, 30.137, 20.264], [-3.786, 16.608, 22.347], [-2.654, 19.353, 22.347], [-6.503, 21.314, 22.347], [-1.522, 22.098, 22.347], [-5.371, 24.058, 22.347], [-9.22, 26.019, 22.347], [-4.239, 26.804, 22.347], [-8.088, 28.764, 22.347], [-6.956, 31.509, 22.347], [-0.164, 19.745, 22.347], [-5.145, 18.961, 22.347], [-2.881, 24.451, 22.347], [-4.013, 21.706, 22.347], [-7.862, 23.666, 22.347], [-5.598, 29.156, 22.347], [-6.73, 26.411, 22.347], [-10.579, 28.372, 22.347], [-1.296, 17.0, 22.347]]}, "notes_on_the_results": {"warnings": ["The ceramic's top, from which the height is taken, is at its highest F, and 0.62 Å above the bare face's. Of the atoms in its outer 1 Å, 2 of 8 F have risen by 0.64 Å. The rest have kept their heights within 0.1 Å."]}, "run_times": ["search of a film's placings with PET-MAD (144 atoms): 101 s on 16 vCPUs (AMD EPYC).", "r²SCAN+rVV10 relaxation of a slab in our DFT code (144 atoms): 1,237 s on 60 vCPUs (Intel Xeon).", "r²SCAN+rVV10 relaxation of a slab in our DFT code, 5 runs (72 atoms): 95 to 927 s each on 16 vCPUs (AMD EPYC, Intel Xeon).", "r²SCAN+rVV10 levels of a slab in our DFT code (144 atoms): 142 s on 60 vCPUs (AMD EPYC)."]}